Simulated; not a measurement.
{"formula": "Ac2PtO4", "space_group": "Cmce", "property": "electric field gradients and quadrupole couplings", "method": {"name": "r²SCAN", "program": "dft", "known_error": "In our tests on 74 crystals, 83 quadrupole couplings of various elements lay typically 10% from the measured ones, and within 25% four times in five, though small ones can be far off."}, "notes": ["The gradients are for atoms at rest. Vzz is the tensor's principal value of largest size. A coupling is the size of eQVzz/h, for the isotope's tabulated quadrupole moment Q (Stone, IAEA, INDC(NDS)-0833, 2021). A site's number counts its element's sites in the structure's order.", "Spin–orbit coupling is left out, which can move the gradients at and beside Pt. In our tests it moved some heavy elements' by next to nothing, and Bi's in Bi₂Se₃ by over half.", "We haven't compared a gradient at Ac with measurement, so the known error doesn't cover it."], "caution": "The crystal's structure or ground state is in some doubt; see the notes after the results.", "structure": {"cell": {"a": 13.671, "b": 5.817, "c": 5.816}, "sites": [["Pt", "4a", 0, 0, 0], ["Ac", "8d", 0.3478, 0, 0], ["O", "8e", 0.25, 0.2451, 0.25], ["O", "8f", 0, 0.205, 0.705]], "relaxed_in": "r²SCAN", "starting_structure": "a calculated one from the Alexandria database"}, "values": {"sites": {"Pt": {"Vzz_1e21_V_per_m2": null}, "Ac": {"Vzz_1e21_V_per_m2": 22.4, "asymmetry": 0.21}, "O1": {"Vzz_1e21_V_per_m2": 1.2, "asymmetry": 0.02, "Vzz_axis": "along a", "isotope": "17O", "quadrupole_coupling_size_MHz": 0.744, "highest_NQR_line_MHz": 0.223}, "O2": {"Vzz_1e21_V_per_m2": 16.0, "asymmetry": 0.21, "Vzz_axis": "towards a neighbouring Pt", "isotope": "17O", "quadrupole_coupling_size_MHz": 9.92, "highest_NQR_line_MHz": 2.95}}}, "ground_state": {"method": "r²SCAN", "program": "dft", "energy_above_hull_meV_per_atom": 32, "magnetic_order": "none"}, "notes_on_the_results": {"notes": ["In 10²¹ V/m², Vzz comes out as −15.3 (asymmetry 0.00) at Pt. That isn't given as a value, since it's what is left of large parts that cancel, on which our codes have disagreed.", "By Löwdin's projections, O1's p orbital along the axis of Vzz holds 1.60 electrons, and the two across it 1.61 each on average; O2's p orbital along the axis of Vzz holds 1.41 electrons, and the two across it 1.74 each on average. These counts move charge from anions to cations, so they compare only between sites with like neighbours, and to about 0.03 electron. In our tests such counts followed large changes of a gradient, but not always those of about 10%.", "The remaining notes are on the crystal's structure and ground state.", "In our tests on compounds of Rh, Ir, Pd, Pt or Au with oxygen or a halogen, so narrow a gap in r²SCAN was typically 45 to 65% narrower than HSE06's, which may itself be too wide."]}, "run_times": {"this_property": ["r²SCAN single point with electric field gradients (14 atoms, 200 k-points): 43 s on 4 vCPUs (Intel Xeon).", "r²SCAN single point (14 atoms, 200 k-points): 53 s on 4 vCPUs (Intel Xeon).", "Together these used 6.4 vCPU-minutes."]}}